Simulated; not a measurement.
{"formula": "Pt2TaGa", "space_group": "P4/mmm", "property": "relaxed structure and formation energy", "method": {"name": "r²SCAN", "program": "our DFT code", "known_error": "On alloys and other crystals with few anions or none in our tests, it missed measured formation enthalpies by 0.05 eV per atom and volumes by 1.5% on average. Its competing phases and elements may have used any of our builds. Put on one zero, their energies agreed within 0.13 meV per atom in nine of ten, but about one magnetic run in fifty ended in another state."}, "notes": ["A learned potential took the relaxation's first steps, and DFT finished it. No distortion of lower symmetry was looked for, except any that an order of spins or orbitals brings, so the crystal may be unstable against one.", "The values with spin–orbit coupling rest on a further run, with no atom moved. All the others leave it out. In our tests on six compounds, our DFT code and VASP differed by 0.01 eV per atom on average in the coupling's effect on the formation energy.", "The hull is built from a list of measured and predicted phases of these elements, in the same method. Most of those were relaxed by a learned potential and then loosely by DFT, which in a few left the potential's cell as it was.", "In our tests the cohesive energies of 22 transition metals missed by 0.4 eV per atom on average, and a compound carries its elements' errors in proportion.", "The states at the Fermi level are averaged over about 0.1 eV.", "The formation energy is relative to fcc Pt, bcc Ta and α-Ga.", "Our list of phases has no other structure of this formula, so none was compared."], "values": {"formation_energy_eV_per_atom": -0.601, "energy_above_hull_meV_per_atom": 141, "cohesive_energy_eV_per_atom": 6.14, "band_gap_eV": 0.0, "states_at_fermi_level_per_eV_per_atom": 0.74, "unenhanced_sommerfeld_coefficient_mJ_per_K2_per_mol_of_atoms": 1.76, "density_g_per_cm3": 17.22, "volume_Å3_per_atom": 15.45, "magnetic_order": "none", "formation_energy_with_spin_orbit_eV_per_atom": -0.581, "band_gap_with_spin_orbit_eV": 0.0, "states_at_fermi_level_with_spin_orbit_per_eV_per_atom": 0.78, "dimensions_of_bonding": 3, "is_polar": false, "nearest_neighbours_Å": {"Pt–Ga": 2.7, "Pt–Ta": 2.83}, "neighbours": {"Pt": "4 Ga at 2.70 Å, 4 Ta at 2.83 Å and 4 Pt at 2.87 Å [cuboctahedron]", "Ta": "8 Pt at 2.83 Å and 4 Ta at 2.87 Å [cuboctahedron]", "Ga": "8 Pt at 2.70 Å and 4 Ga at 2.87 Å [cuboctahedron]"}, "shortest_distances_of_other_pairs_Å": {"Ta–Ga": 3.75}, "lowest_mixture_of_other_formulas": [{"formula": "TaPt2", "space_group": "Cmcm", "share_of_atoms": 0.375, "formation_energy_eV_per_atom": -0.817, "structure_is_from": "the Materials Project"}, {"formula": "TaPtGa", "space_group": "F-43m", "share_of_atoms": 0.375, "formation_energy_eV_per_atom": -0.692, "structure_is_from": "OQMD"}, {"formula": "PtGa", "space_group": "P6_3/mmc", "share_of_atoms": 0.25, "formation_energy_eV_per_atom": -0.708, "structure_is_from": "Alexandria"}], "energy_above_that_mixture_meV_per_atom": 141}, "structure": {"cell": {"a": 2.87, "c": 7.503}, "sites": [["Pt", "2g", 0, 0, 0.2631], ["Ta", "1c", 0.5, 0.5, 0], ["Ga", "1d", 0.5, 0.5, 0.5]], "relaxed_in": "r²SCAN", "before_relaxation": {"source": "a calculated one from the Alexandria database", "space_group": "P4/mmm", "cell": {"a": 2.892, "c": 7.605}, "sites": [["Pt", "2g", 0, 0, 0.2577], ["Ta", "1c", 0.5, 0.5, 0], ["Ga", "1d", 0.5, 0.5, 0.5]]}}, "notes_on_the_results": {"notes": ["No lower state came from starting with parallel or opposed spins."]}, "run_times": {"relaxation_and_ground_state": ["The learned potential PET-MAD, first guess at the structure, which DFT may not use (4 atoms): 8 s on 4 vCPUs (AMD EPYC).", "Our DFT code, r²SCAN single point, 10 runs: from 6 s (4 atoms, 486 k-points, light settings) to 28 s (8 atoms, 288 k-points, spin-polarised, light settings) on 4 vCPUs (Intel Xeon), summing to 2.4 min.", "Our DFT code, r²SCAN relaxation (4 atoms, 588 k-points, 5 steps): 18 s on 4 vCPUs (Intel Xeon).", "Our DFT code, r²SCAN relaxation (4 atoms, 3,468 k-points, 6 steps): 14 s on 16 vCPUs (Intel Xeon).", "Our DFT code, r²SCAN single point with band energies (4 atoms, 726 k-points, bands at 288 k-points): 14 s on 4 vCPUs (Intel Xeon).", "Our DFT code, r²SCAN single point with density of states (4 atoms, 2,250 k-points): 22 s on 4 vCPUs (Intel Xeon).", "Our DFT code, r²SCAN+SOC single point with density of states (4 atoms, 2,250 k-points): 25 s on 16 vCPUs (Intel Xeon).", "Together these used 24 vCPU-minutes."]}}